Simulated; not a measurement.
{"material": "amorphous SiO₂/largely crystalline HfO₂ with an oxide layer of 75% Ga and 25% Nd", "family": "dipole layers between amorphous silica and largely crystalline hafnia", "design": {"dopant": "Ga", "codopant": "Nd", "share": 25}, "added_cations_1e14_per_cm2": {"Ga": 5.44, "Nd": 1.81}, "method": "Learned potentials made this structure. NEP89 quenched the two films, and PET-MAD relaxed them, and then, with every mass set to 25 u, melted the middle of the stack at 5000 K, held it at 3200 K for 4.5 ps, cooled it to 1400 K in 9 ps and then to 100 K, and relaxed it. r²SCAN in our DFT code at 500 eV (PAW, Γ point, dipole correction) then relaxed it for up to 12 steps, towards 0.12 eV/Å. Atoms tagged 0 stayed where the potentials put them, and those tagged 2 moved as one body. The undoped stacks' and crystalline oxides' values were calculated beforehand in our DFT code, with the same PAW files. A threshold shift is the vacuum step of a blank, which is the same stack with a layer of HfO₂, less this stack's. The learned potential is poor for open 4f shells, so it melted La in place of Nd, and only the DFT relaxation tells the two apart. There Nd is trivalent, with its 4f electrons held in the core, so their levels are left out of the gap.", "check_against_measurements": "This method missed its check: for six elements, differences between mean shifts were 0.32 V off, where 0.25 was allowed and predicting no change gives 0.44. That supports a large change's direction, and not its size. The other quantities are unchecked. No measured shift was compared for Ga. No measured shift was compared for Nd.", "limits": "There is no silicon channel, gate metal or fixed charge, and the layer was put at the interface by hand. The potentials have no explicit long-range electrostatics. PET-MAD's energies favour large dipoles more than r²SCAN's do, so it probably exaggerates differences between layers. The slab's free faces can set its gap. The melt's height is fixed by an assumed volume for each oxide, which the added thickness mostly repeats.", "note": "This is one small glass. Its step scatters from glass to glass by 0.6 to 1.2 V, depending on the layer, so only the mean of many is a prediction. A state's shares are as our DFT code divides it among the atoms, and another division would give other shares.", "caution": "Some of these results are doubtful; see the notes after them.", "zero_of_the_shifts": "The blank only adds HfO₂ to HfO₂, which should shift nothing, yet its vacuum step lies 0.26 ± 0.05 V from that of the stack with no layer, for an unknown cause. So the zero of these shifts is unsure by about that much, and those from the blank were mostly more negative than the measured ones. This layer's mean shift is negative from the blank and positive from the stack with no layer, so the calculation doesn't show which way it moves a threshold.", "threshold_shift_of_all_cells_V": {"mean": -0.177, "standard_error": 0.075, "cells": 128, "mean_from_the_stack_with_no_layer": 0.088}, "r2SCAN": {"vacuum_step_hafnia_less_silica_eV": -2.105, "slab_gap_eV": 3.431, "highest_filled_state_shares": {"O": 0.96, "Si": 0.03, "Hf": 0.0, "Nd": 0.01, "Ga": 0.0}, "lowest_empty_state_shares": {"O": 0.5, "Si": 0.01, "Hf": 0.31, "Nd": 0.0, "Ga": 0.18}, "threshold_shift_V": 0.178, "largest_force_left_eV_per_angstrom": 0.114, "dopants": {"Ga": {"effective_coordination_number": 3.92, "oxygen_bond_angstrom": 1.873, "share_of_its_oxygens_on_Si": 0.39, "share_of_its_oxygens_on_Hf": 0.74}, "Nd": {"effective_coordination_number": 3.97, "oxygen_bond_angstrom": 2.31, "share_of_its_oxygens_on_Si": 0.44, "share_of_its_oxygens_on_Hf": 0.78}}, "Si_O_Si_bridges": 37, "oxygens_on_one_Si": 22, "O_O_bonds": 0}, "structure_from_the_learned_potentials": {"cell_angstrom": [10.5, 10.5, 29.0], "elements": "O O O O Si O O Si Si Si O O Si O O O O Si Si O O O O O Si Si O Si O O O O O Si Si Si O Si Si Si Si O O O O O O Si O O O O O O O O O O Si Si Si O O Si O O Si O O O Si O O O O O Hf O O Hf O O O O Hf O O O O O O O Hf O Hf O Hf O O Hf O O Hf Hf Hf Hf O Hf Hf O O Hf O O Hf O O O O O O Hf Hf O Hf O O O O O Hf Hf Hf O O Hf O Hf O O Hf O O O Nd O O O O O Ga Ga Ga O Ga O O O O O Ga O Nd Ga", "tags": "10110100000110001001000101100101011111111000110110010101111011101001000121111222212212211111221112221112111221121212212121112112121222221221122211111111111111111111", "positions_angstrom": [[2.288, 6.842, 10.297], [8.428, 9.501, 7.531], [1.434, 2.36, 9.54], [0.378, 5.352, 18.375], [6.46, 1.243, 6.055], [5.014, 5.431, 14.148], [7.334, 5.438, 5.772], [0.918, 10.482, 6.569], [5.293, 10.36, 8.3], [8.407, 6.592, 6.23], [3.147, 2.494, 6.138], [10.26, 4.318, 16.075], [3.355, 9.432, 16.267], [2.041, 4.934, 6.108], [6.105, 4.55, 8.022], [6.341, 0.931, 7.647], [5.354, 10.43, 9.921], [0.314, 2.493, 8.382], [7.405, 8.448, 8.227], [2.044, 9.968, 10.12], [0.814, 1.424, 7.291], [8.409, 8.034, 5.4], [5.873, 8.886, 7.838], [4.46, 5.249, 10.186], [0.693, 5.272, 6.976], [5.6, 10.291, 11.529], [5.711, 1.375, 12.03], [3.574, 0.929, 6.183], [9.287, 2.164, 8.775], [5.155, 2.868, 10.044], [3.861, 0.274, 7.659], [2.03, 8.426, 12.879], [2.281, 0.068, 5.671], [0.706, 9.533, 9.369], [9.644, 1.022, 13.331], [0.776, 4.104, 17.387], [4.414, 8.232, 14.228], [0.82, 6.652, 9.687], [9.125, 2.088, 10.497], [6.476, 5.086, 13.518], [3.631, 8.241, 12.821], [7.872, 6.982, 7.722], [10.147, 10.115, 5.62], [5.003, 0.852, 5.385], [6.891, 9.504, 12.096], [0.077, 8.073, 9.802], [0.218, 3.897, 7.641], [6.215, 2.756, 11.295], [4.212, 9.631, 12.082], [9.927, 5.966, 6.205], [1.153, 6.205, 8.203], [3.953, 6.803, 12.129], [7.592, 0.254, 5.394], [2.0, 9.463, 15.427], [3.555, 4.084, 8.149], [7.64, 2.714, 10.576], [3.228, 6.117, 18.284], [6.262, 4.06, 12.273], [0.434, 4.526, 11.634], [6.264, 4.364, 6.39], [3.225, 5.804, 11.075], [9.982, 10.457, 9.968], [7.396, 4.428, 14.666], [4.898, 4.13, 9.062], [10.316, 4.956, 13.031], [6.743, 2.852, 5.94], [3.355, 4.049, 6.523], [10.453, 5.532, 10.456], [0.94, 9.397, 7.773], [4.732, 4.597, 5.834], [8.635, 9.6, 5.922], [7.633, 8.551, 9.809], [4.504, 9.581, 21.8], [0.668, 0.504, 13.046], [3.252, 0.962, 19.865], [4.823, 5.279, 16.538], [8.451, 3.116, 15.69], [7.273, 0.834, 23.559], [1.976, 9.579, 21.594], [0.733, 2.581, 23.182], [7.273, 7.837, 23.571], [2.137, 5.486, 14.564], [7.273, 4.33, 23.566], [4.83, 4.335, 23.608], [4.703, 0.841, 18.264], [4.83, 7.829, 23.611], [4.509, 2.583, 21.795], [6.542, 7.27, 17.278], [5.495, 9.268, 19.05], [2.984, 9.98, 17.809], [2.822, 4.058, 19.776], [3.297, 7.91, 19.985], [5.978, 2.582, 23.188], [9.752, 9.58, 21.803], [3.54, 4.391, 15.207], [5.368, 2.642, 19.272], [4.311, 4.256, 18.274], [4.831, 0.834, 23.611], [7.224, 6.09, 21.61], [5.977, 9.581, 23.192], [8.268, 7.886, 19.919], [0.785, 7.988, 19.218], [7.858, 10.426, 16.118], [0.728, 6.082, 23.184], [7.343, 2.671, 19.316], [1.952, 9.515, 19.508], [8.46, 0.95, 19.848], [3.39, 7.831, 22.079], [5.973, 6.082, 23.192], [8.434, 4.195, 20.009], [4.414, 2.452, 17.025], [8.637, 7.833, 22.093], [0.56, 2.757, 18.325], [7.223, 9.583, 21.606], [4.872, 7.335, 18.503], [4.507, 6.083, 21.792], [10.086, 4.335, 23.613], [5.653, 5.543, 19.104], [2.026, 7.834, 23.558], [7.708, 3.618, 17.574], [9.753, 6.085, 21.798], [5.605, 7.125, 15.406], [7.447, 9.592, 19.39], [7.073, 8.772, 15.101], [3.393, 4.332, 22.076], [4.12, 8.022, 16.653], [9.169, 10.336, 14.44], [1.98, 2.584, 21.594], [8.798, 9.68, 17.812], [2.027, 4.328, 23.551], [0.564, 8.993, 14.027], [3.395, 0.832, 22.077], [8.641, 4.334, 22.091], [10.086, 0.833, 23.611], [9.756, 2.585, 21.799], [0.732, 9.579, 23.183], [0.698, 0.595, 19.475], [8.644, 0.833, 22.088], [2.026, 0.829, 23.547], [10.338, 7.373, 14.878], [1.755, 6.286, 19.513], [1.977, 6.088, 21.598], [10.084, 7.83, 23.615], [7.229, 2.587, 21.605], [2.259, 1.281, 11.266], [9.232, 1.431, 16.716], [6.967, 6.669, 13.503], [6.706, 0.72, 17.96], [6.89, 1.591, 15.354], [2.335, 4.036, 16.927], [7.729, 8.384, 13.393], [8.786, 9.366, 10.932], [5.041, 1.72, 15.353], [9.386, 2.404, 14.061], [1.817, 2.332, 19.701], [9.347, 8.568, 12.515], [4.58, 0.039, 16.064], [10.27, 3.038, 11.276], [2.145, 4.592, 11.595], [8.874, 0.984, 11.836], [0.351, 5.66, 14.6], [3.977, 2.666, 14.272], [8.165, 5.963, 18.593], [9.801, 0.857, 18.349]]}, "structure_after_r2SCAN": {"cell_angstrom": [10.5, 10.5, 29.0], "elements": "O O O O Si O O Si Si Si O O Si O O O O Si Si O O O O O Si Si O Si O O O O O Si Si Si O Si Si Si Si O O O O O O Si O O O O O O O O O O Si Si Si O O Si O O Si O O O Si O O O O O Hf O O Hf O O O O Hf O O O O O O O Hf O Hf O Hf O O Hf O O Hf Hf Hf Hf O Hf Hf O O Hf O O Hf O O O O O O Hf Hf O Hf O O O O O Hf Hf Hf O O Hf O Hf O O Hf O O O Nd O O O O O Ga Ga Ga O Ga O O O O O Ga O Nd Ga", "tags": "10110100000110001001000101100101011111111000110110010101111011101001000121111222212212211111221112221112111221121212212121112112121222221221122211111111111111111111", "positions_angstrom": [[2.245, 6.813, 10.3], [8.428, 9.501, 7.531], [1.433, 2.394, 9.534], [0.182, 5.327, 18.221], [6.46, 1.243, 6.055], [4.896, 5.346, 14.023], [7.334, 5.438, 5.772], [0.918, 10.482, 6.569], [5.293, 10.36, 8.3], [8.407, 6.592, 6.23], [3.147, 2.494, 6.138], [10.125, 4.269, 15.93], [3.26, 9.372, 16.073], [2.041, 4.934, 6.108], [6.105, 4.55, 8.022], [6.341, 0.931, 7.647], [5.314, 10.416, 9.914], [0.314, 2.493, 8.382], [7.405, 8.448, 8.227], [2.048, 9.968, 10.132], [0.814, 1.424, 7.291], [8.409, 8.034, 5.4], [5.873, 8.886, 7.838], [4.445, 5.221, 10.203], [0.693, 5.272, 6.976], [5.504, 10.272, 11.515], [5.638, 1.353, 12.015], [3.574, 0.929, 6.183], [9.287, 2.164, 8.775], [5.139, 2.825, 9.983], [3.861, 0.274, 7.659], [1.898, 8.358, 12.774], [2.281, 0.068, 5.671], [0.727, 9.533, 9.366], [9.568, 0.975, 13.268], [0.62, 4.078, 17.247], [4.219, 8.234, 14.2], [0.783, 6.638, 9.676], [9.108, 2.02, 10.459], [6.368, 5.061, 13.396], [3.504, 8.238, 12.748], [7.872, 6.982, 7.722], [10.147, 10.115, 5.62], [5.003, 0.852, 5.385], [6.77, 9.472, 12.077], [0.071, 8.078, 9.808], [0.218, 3.897, 7.641], [6.178, 2.693, 11.237], [4.093, 9.655, 12.071], [9.927, 5.966, 6.205], [1.153, 6.205, 8.203], [3.914, 6.816, 12.083], [7.592, 0.254, 5.394], [1.874, 9.41, 15.292], [3.555, 4.084, 8.149], [7.613, 2.624, 10.553], [3.06, 6.096, 18.143], [6.214, 4.018, 12.177], [0.394, 4.473, 11.576], [6.264, 4.364, 6.39], [3.188, 5.776, 11.061], [10.002, 10.476, 9.937], [7.297, 4.463, 14.566], [4.898, 4.13, 9.062], [10.232, 4.906, 12.951], [6.743, 2.852, 5.94], [3.355, 4.049, 6.523], [10.418, 5.486, 10.404], [0.94, 9.397, 7.773], [4.732, 4.597, 5.834], [8.635, 9.6, 5.922], [7.627, 8.561, 9.807], [4.285, 9.562, 21.609], [0.596, 0.48, 12.988], [3.067, 0.952, 19.667], [4.648, 5.257, 16.394], [8.309, 3.098, 15.554], [7.054, 0.816, 23.369], [1.756, 9.56, 21.403], [0.514, 2.562, 22.991], [7.054, 7.818, 23.38], [2.04, 5.46, 14.459], [7.054, 4.311, 23.375], [4.611, 4.316, 23.417], [4.532, 0.833, 18.039], [4.611, 7.81, 23.42], [4.29, 2.564, 21.604], [6.399, 7.19, 17.141], [5.332, 9.227, 18.891], [2.863, 9.961, 17.61], [2.652, 4.039, 19.62], [3.115, 7.904, 19.805], [5.759, 2.563, 22.998], [9.533, 9.562, 21.612], [3.406, 4.307, 15.058], [5.186, 2.604, 19.07], [4.142, 4.232, 18.112], [4.612, 0.815, 23.42], [7.005, 6.071, 21.42], [5.758, 9.562, 23.001], [8.084, 7.844, 19.737], [0.636, 7.997, 18.961], [7.694, 10.392, 15.951], [0.509, 6.063, 22.994], [7.162, 2.641, 19.124], [1.806, 9.502, 19.295], [8.277, 0.923, 19.673], [3.171, 7.813, 21.889], [5.754, 6.064, 23.001], [8.226, 4.164, 19.838], [4.261, 2.45, 16.785], [8.418, 7.814, 21.902], [0.393, 2.742, 18.179], [7.004, 9.564, 21.416], [4.704, 7.297, 18.375], [4.288, 6.065, 21.601], [9.866, 4.316, 23.422], [5.496, 5.495, 18.949], [1.807, 7.816, 23.367], [7.528, 3.628, 17.41], [9.534, 6.066, 21.608], [5.47, 7.06, 15.285], [7.268, 9.55, 19.217], [6.954, 8.711, 14.984], [3.174, 4.314, 21.886], [4.01, 7.984, 16.555], [9.088, 10.3, 14.372], [1.761, 2.565, 21.403], [8.624, 9.64, 17.639], [1.808, 4.31, 23.36], [0.438, 8.916, 13.928], [3.176, 0.813, 21.886], [8.422, 4.315, 21.901], [9.867, 0.814, 23.42], [9.537, 2.566, 21.608], [0.513, 9.56, 22.993], [0.522, 0.549, 19.294], [8.424, 0.814, 21.898], [1.807, 0.811, 23.357], [10.224, 7.316, 14.807], [1.558, 6.289, 19.322], [1.758, 6.069, 21.407], [9.865, 7.811, 23.424], [7.01, 2.569, 21.414], [2.12, 1.283, 11.294], [9.043, 1.424, 16.603], [6.803, 6.647, 13.353], [6.527, 0.685, 17.792], [6.753, 1.568, 15.176], [2.18, 4.011, 16.795], [7.609, 8.32, 13.272], [8.799, 9.383, 10.881], [4.901, 1.671, 15.119], [9.273, 2.366, 13.961], [1.642, 2.315, 19.517], [9.26, 8.522, 12.455], [4.466, 0.005, 15.877], [10.243, 2.958, 11.274], [2.105, 4.559, 11.574], [8.809, 0.884, 11.777], [0.251, 5.617, 14.509], [3.787, 2.59, 14.054], [7.933, 5.913, 18.448], [9.619, 0.777, 18.191]]}, "notes_on_the_results": {"known_limit": "Where our DFT code holds a lanthanide's 4f shell in the core, it uses pslibrary's PAW files with an added f projector. That projector was set by agreement with VASP, so a repeat in VASP isn't wholly independent. "}, "run_times": ["melt and quench of 2 cells with the learned potential PET-MAD, 64 runs (164 atoms): 2,640 to 5,559 s each on 4 vCPUs (AMD EPYC, Intel Xeon).", "r²SCAN relaxation in our DFT code, 128 runs (164 atoms): 117 to 1,167 s each on 16 vCPUs (AMD EPYC, Intel Xeon).", "HSE06 single point in our DFT code, 4 runs (164 atoms): 481 to 775 s each on 16 vCPUs (AMD EPYC, Intel Xeon)."]}